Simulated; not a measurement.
{"formula": "Cu3SiO4", "space_group": "I-42m", "property": "magnetocrystalline anisotropy and orbital moments", "method": {"name": "r²SCAN with spin–orbit coupling, by second variation with a local stand-in for r²SCAN's exchange–correlation kernel in the spins' response", "program": "dft", "known_error": "On 20 ferromagnetic metals in our tests, given their measured structures and orders, it had the measured easy direction for 15 and the anisotropy constant within a factor of two for 10, but another order can reverse its sign."}, "notes": ["These values belong to the calculated collinear order, which may well not be the real one, and another order would have others.", "The finest k-mesh has 3,456 points, with 60 empty bands and a smearing of 0.1 eV.", "An element's sites are numbered as they come in the structure.", "The remaining notes are on the crystal's structure and ground state.", "r²SCAN binds monovalent Cu in oxides too weakly against divalent Cu and the metal, by about 0.1 eV for each Cu atom in our test against measurement. So it makes Cu₂O unstable against CuO and Cu, though the real one is stable.", "Without a U, r²SCAN can turn an insulating oxide or halide with moments into a metal.", "r²SCAN can give a metal moments that are too large, or that the real one lacks, and can choose the wrong order."], "caution": "The crystal's structure or ground state is in some doubt; see the notes after the results.", "values": {"anisotropy_constant_MJ_per_m3": null}, "structure": {"cell": {"a": 4.44, "c": 8.912}, "sites": [["Cu", "2a", 0, 0, 0], ["Cu", "4d", 0, 0.5, 0.25], ["Si", "2b", 0, 0, 0.5], ["O", "8i", 0.2137, 0.2137, 0.3947]], "relaxed_in": "r²SCAN", "starting_structure": "a calculated one from the Open Quantum Materials Database"}, "ground_state": {"method": "r²SCAN", "program": "dft", "energy_above_hull_meV_per_atom": 144, "magnetic_order": "ferromagnetic", "kind_of_order_is_decided_in_this_method": false}, "notes_on_the_results": {"notes": ["None of the figures below is given as a value, since it is an oxide or a halide that comes out as a metal, which is often false and then spoils the anisotropy.", "Spin–orbit coupling is added to the collinear state by second variation. In r²SCAN the spin moments within atomic spheres are Cu1 0.35, Cu2 0.24, O 0.05 μB. The net spin moment gives μ₀M = 0.13 T.", "The easy axis comes out as c. Spins at right angles to it, along a, cost 0.292 meV per magnetic atom more, so K = 1.60 MJ/m³, to within about 1.18 from the k-points and their smearing.", "Orbital moments within atomic spheres, in second variation, with the spins along c and then along a, and positive where parallel to the atom's spin: Cu1 0.102 and 0.036; Cu2 0.070 and 0.072; O −0.005 and −0.004 μB.", "The remaining notes are on the crystal's structure and ground state.", "The magnetic order is undecided, since the lowest states are too close to rank with confidence.", "The Cu ions lie on a symmetry axis and, by a rough count from the net moment, may have their d level partly filled, and no run started from a Jahn–Teller distortion that alternates from ion to ion. So r²SCAN could have missed a gap that needs such a distortion, or an order of the orbitals or charges."]}, "run_times": {"this_property": ["r²SCAN single point with force-theorem magnetic anisotropy (8 atoms, 432 k-points, spin-polarised): 93 s on 4 vCPUs (AMD EPYC).", "r²SCAN single point with force-theorem magnetic anisotropy (8 atoms, 432 k-points, 3,456-point k-mesh for the non-self-consistent bands, spin-polarised): 46 s on 16 vCPUs (AMD EPYC).", "pymatgen, Ewald sums of magnetic dipoles: 1 s on 4 vCPUs (AMD EPYC).", "Together these used 19 vCPU-minutes."]}}